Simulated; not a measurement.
{"reaction": "TaF5 → TaF4 + F", "what": "Loss of F from tantalum pentafluoride as a radical, in the gas", "about": "Each species is calculated as one uncharged molecule in vacuum, in its lowest form found, whatever its form in a real solid, liquid or vapour. Molecules are chosen to fill series, and some have never been made.", "series": ["Loss of F from MF5 as a radical, in the gas", "Loss of X from TaF4X as a radical, in the gas", "Loss of X from TaX5 as a radical, in the gas", "Loss of F from TaF4Z as a radical, in the gas", "Loss of F from TaFZ4 as a radical, in the gas", "Loss of F from TaFₙ(OH)₅₋ₙ as a radical, in the gas", "Loss of F from TaFₙCl₅₋ₙ as a radical, in the gas", "Loss of F from TaFₙ as a radical, in the gas"], "method": {"program": "The DFT code, in Gaussian basis sets, with all electrons and scalar relativity (X2C).", "structures": "Shapes, conformers and spins were searched with the learned potential OrbMol-v2. The lowest few of each spin were then relaxed in PBE0-D3(BJ), which also gave the harmonic vibrations. That used x2c-TZVPPall on C and H, and the energies' basis on other atoms.", "energies": "Single points on those structures, each with a search for lower electronic states, in x2c-TZVPPall (quadruple zeta from K on) with added diffuse functions, and with no counterpoise correction. Open shells are unrestricted, and so is a singlet where that lowers it. Each species has the spin that is lowest in ωB97M-V, which is the main method. ωB97M(2) is a double hybrid. Its second-order term can fail badly for a partly filled d shell, above all in the first row.", "CCSD(T)": "On restricted Hartree–Fock orbitals, in x2c-TZVPPall, plus MP2's change on going to x2c-QZVPPall with added diffuse functions. Hf to Hg instead have cc-pwCVTZ-PP and cc-pwCVQZ-PP, with core potentials. The valence is correlated, with any shells just under it, and the rest is frozen. It isn't extrapolated to a complete basis.", "thermal_terms": "An ideal gas at 1 bar, of rigid rotors with PBE0-D3(BJ)'s unscaled harmonic vibrations. The entropy of modes under about 100 cm⁻¹ is damped by Grimme's formula. Only one conformer counts, so entropies and free energies of floppy molecules are rough. All the methods share these terms, and the spin–orbit shift.", "charges_and_bond_orders": "Intrinsic charges and spin populations come from the DFT code's own form of intrinsic atomic orbitals, and bond orders are Wiberg–Mayer indices in similar orbitals.", "spin_orbit_coupling": "Its shift is that of self-consistent two-component PBE0, in a triple-zeta basis with spin–orbit core potentials on heavy atoms. A light degenerate radical has its first-order lowering instead, and a free F, Cl or Br atom has its hydride's shift plus that lowering (an atom's from the DFT code's built-in PBE atom)."}, "check_against_measurements": "On 30 measured transition metals' bond enthalpies (nearly all to F, Cl or methyl, and none of them to Zr or Hf), ωB97M-V is off by a mean of 18 kJ/mol (4.8%), and passes the marks that were set beforehand. Its changes between like molecules are 23% off, and 47 of the 49 clear ones have the right sign. The other methods' mean errors are PBE0-D3(BJ) 3.7%, r²SCAN-D4 6.2%, ωB97M(2) 5.3%, CCSD(T) 3.8% on 25. CCSD(T)'s leaves out 1 case with a free Cu atom or opposed spins, withheld by a rule made after this check showed that such values can be far off.", "check_of_the_search": "Of 139 random reactions that were searched again, with 2.5 times the effort and other random starts, 0 of 263 species and 2 of 32 saddles came out over 4 kJ/mol lower. The largest fall in a barrier was 41 kJ/mol (13%). The reaction enthalpies moved by a mean of 0.1 kJ/mol (0.04%). That leaves out 1 whose repeat hadn't ended.", "products_less_reactants": {"enthalpy_at_298_K_kJ_per_mol": {"ωB97M-V": 573.6, "PBE0-D3(BJ)": 565.1, "r²SCAN-D4": 585.2, "ωB97M(2)": 576.5, "CCSD(T)": 584.2}, "agreement": "The 5 values agree on its sign. They span 20 kJ/mol, or 4% of ωB97M-V's.", "its_parts_kJ_per_mol": {"ωB97M-V electronic energy": 580.6, "spin–orbit shift": -3.0, "PBE0-D3(BJ) zero-point energy": -7.8, "heating to 298 K": 3.8}, "PBE0-D3(BJ)_entropy_at_298_K_J_per_mol_K": 149, "ωB97M-V_Gibbs_energy_at_1_bar_kJ_per_mol": {"298 K": 529, "500 K": 498, "700 K": 467}, "D3(BJ)_dispersion's_part_of_PBE0's_value_kJ_per_mol": 2.2}, "the_broken_bond_in_PBE0-D3(BJ)": {"ligand": "F", "distances_Å": {"Ta–F": 1.873}, "bond_order": 0.8, "relaxed_force_constant_N_per_m": 454, "ligand's_intrinsic_charge_e": -0.48, "ligand's_Bader_charge_e": -0.67, "electronic_energy_to_part_the_unrelaxed_fragments_kJ_per_mol": 698, "their_relaxation_afterwards_kJ_per_mol": {"the rest": -126, "the ligand": 0}}, "ceilings_on_the_rate": {"method": "A rough ceiling, as no path was searched: the equilibrium constant, times the rate at which the two products would rejoin if every collision of hard spheres 5 Å across did so, and at most kT/h. A barrier to rejoining, a change of spin or the need to line up makes the real rate lower, perhaps by powers of ten. It's the forward rate alone, in the high-pressure limit, so a small molecule at a reactor's pressure can be far slower, and a surface far faster. The rates aren't checked against measurements, and an error of 10 kJ/mol changes one 8-fold at 300 °C. The methods share their entropies, whose error can be tenfold too, and isn't in the spread.", "200 °C": {"log10_of_the_rate_per_s": {"ωB97M-V": -45.5, "PBE0-D3(BJ)": -44.6, "r²SCAN-D4": -46.8, "ωB97M(2)": -45.8, "CCSD(T)": -46.7}, "spread_across_methods_in_powers_of_ten": 2.2, "in_ωB97M-V": {"set_by": "the products' parting", "ΔH_kJ_per_mol": 574, "log10_of_the_prefactor_of_exp(−ΔH/RT)_per_s": 17.9}}, "300 °C": {"log10_of_the_rate_per_s": {"ωB97M-V": -34.5, "PBE0-D3(BJ)": -33.7, "r²SCAN-D4": -35.5, "ωB97M(2)": -34.7, "CCSD(T)": -35.4}, "spread_across_methods_in_powers_of_ten": 1.8, "in_ωB97M-V": {"set_by": "the products' parting", "ΔH_kJ_per_mol": 574, "log10_of_the_prefactor_of_exp(−ΔH/RT)_per_s": 17.9}}, "400 °C": {"log10_of_the_rate_per_s": {"ωB97M-V": -26.7, "PBE0-D3(BJ)": -26.0, "r²SCAN-D4": -27.6, "ωB97M(2)": -26.9, "CCSD(T)": -27.5}, "spread_across_methods_in_powers_of_ten": 1.6, "in_ωB97M-V": {"set_by": "the products' parting", "ΔH_kJ_per_mol": 574, "log10_of_the_prefactor_of_exp(−ΔH/RT)_per_s": 17.8}}}, "species": [{"species": "TaF5", "name": "tantalum pentafluoride", "formula": "F5Ta", "spin": "singlet", "starts_relaxed": {"by the learned potential": 16, "by DFT, until clearly higher": 3}, "in_PBE0-D3(BJ)": {"bonds_to_the_centre": [{"ligand": "F", "count": 2, "distances_Å": {"Ta–F": 1.873}, "bond_order": 0.8, "relaxed_force_constant_N_per_m": 454, "ligand's_intrinsic_charge_e": -0.48}, {"ligand": "F", "count": 3, "distances_Å": {"Ta–F": 1.839}, "bond_order": 0.87, "relaxed_force_constant_N_per_m": 495, "ligand's_intrinsic_charge_e": -0.44}], "angles_degrees": {"F–Ta–F": [90, 120, 180]}, "centre's_charge_e": {"intrinsic": 2.27, "Bader": 3.25}, "dipole_moment_D": 0.01, "highest_filled_level_eV": -12.26, "orbital_gap_eV": 9.85, "zero_point_energy_kJ_per_mol": 29.5, "entropy_at_298_K_J_per_mol_K": 350, "strongest_harmonic_infrared_bands_[cm⁻¹,km/mol]": [[105, 9], [208, 47], [241, 27], [664, 292], [715, 344]], "atoms_Å": "Ta 0.000 0.000 0.000; F 1.099 0.159 1.508; F -1.099 -0.156 -1.509; F -0.525 1.751 0.200; F -0.945 -1.343 0.828; F 1.469 -0.407 -1.029"}}, {"species": "TaF4", "name": "tantalum tetrafluoride", "formula": "F4Ta", "spin": "doublet", "⟨S²⟩_in_ωB97M-V": 0.751, "starts_relaxed": {"by the learned potential": 16, "by DFT, until clearly higher": 5}, "in_PBE0-D3(BJ)": {"bonds_to_the_centre": [{"ligand": "F", "count": 4, "distances_Å": {"Ta–F": 1.857}, "bond_order": 0.85, "relaxed_force_constant_N_per_m": 473, "ligand's_intrinsic_charge_e": -0.47}], "angles_degrees": {"F–Ta–F": [97, 140]}, "centre's_charge_e": {"intrinsic": 1.87, "Bader": 2.7}, "centre's_intrinsic_spin_population": 0.96, "dipole_moment_D": 0.0, "highest_filled_level_eV": -6.6, "orbital_gap_eV": 3.92, "zero_point_energy_kJ_per_mol": 21.7, "entropy_at_298_K_J_per_mol_K": 340, "strongest_harmonic_infrared_bands_[cm⁻¹,km/mol]": [[161, 44], [672, 56], [682, 401]], "atoms_Å": "Ta 0.000 0.000 0.000; F 0.083 1.720 -0.693; F -1.391 0.309 1.191; F 1.829 -0.321 0.011; F -0.521 -1.708 -0.510"}}, {"species": "F", "name": "fluorine atom", "formula": "F", "smiles": "[F]", "spin": "doublet", "⟨S²⟩_in_ωB97M-V": 0.752}], "run_times": ["search over shapes, conformers and spins, with the learned potential OrbMol-v2, 2 runs (5 to 6 atoms): 14 to 16 s each on 4 vCPUs (AMD EPYC).", "PBE0-D3(BJ) relaxations and vibrations, in the DFT code, 3 runs (1 to 6 atoms): 4 to 732 s each on 4 vCPUs (AMD EPYC).", "single points in four functionals, with PBE0's charges and bond orders, in the DFT code, 3 runs (1 to 6 atoms): 3 to 60 s each on 4 vCPUs (AMD EPYC).", "PBE0 single points without and with spin–orbit coupling, in the DFT code, 3 runs (2 to 6 atoms): 3 to 18 s each on 4 vCPUs (AMD EPYC).", "CCSD(T) in a triple-zeta basis, and MP2 in a quadruple-zeta one, in the DFT code (6 atoms): 29 s on 16 vCPUs (AMD EPYC).", "CCSD(T) in a triple-zeta basis, and MP2 in a quadruple-zeta one, in the DFT code (5 atoms): 168 s on 8 vCPUs (AMD EPYC).", "CCSD(T) in a triple-zeta basis, and MP2 in a quadruple-zeta one, in the DFT code (1 atoms): 4 s on 4 vCPUs (AMD EPYC).", "PBE0-D3(BJ) single points of the two unrelaxed fragments, in the DFT code (5 atoms): 15 s on 4 vCPUs (AMD EPYC)."]}